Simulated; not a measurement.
{"property": "formation energy and charge levels of a defect in a 2D semiconductor or insulator", "host": "monolayer GaS (GaSe type)", "formula": "GaS", "defect": "an interstitial of O inside the layer", "symbol": "O_i", "series": ["Interstitials in monolayer GaS, with what is put in changing", "Monolayers with O as an interstitial, with the host changing"], "method": "Plane-wave PAW DFT in our DFT code, on a free-standing monolayer that repeats only in its plane, with no symmetry and no vibrations. r²SCAN+rVV10 made 72 rough relaxations in a cell of 48 sites at one k-point, from different sites, remade bonds, random moves and net spins, and from the lowest neutral shapes among 120 relaxations in a learned potential. The search had no starts from the learned potential PET-MAD. In 3,051 other cases its starts gave a neutral form over 0.1 eV (4% of a typical gap) below the other first starts' in 1.0%, and such a form of another defect in 2.4%. That test covered only neutral states. r²SCAN+rVV10 relaxed the lowest few at each charge in the main cell of 144 sites at Γ, and HSE06, which has no dispersion here, relaxed the lowest few of those, and each charge's shape at the next. r²SCAN+rVV10 also tried HSE06's lowest. rev-vdW-DF2 relaxed only r²SCAN+rVV10's lowest, or failing that HSE06's. Each of these three functionals has its own lattice, which is held. Forces were brought under 0.025 eV/Å. The charges from −2 to +2 were tried. The screened hybrid is a single point on HSE06's structure. It is r²SCAN with a share of exact exchange that follows the sheet's calculated screening, from 15% at short range to 100% at long range. Spin–orbit coupling is only in the values that name it, which are single points with any moment along the normal. Each listed charge's lowest state in the main cell was tested by our DFT code's search for lower electronic states. A charged cell is corrected to a lone defect by our own form of the dielectric-slab correction (after Komsa and others, Phys. Rev. X 4, 031044), with r²SCAN+rVV10's static polarisabilities and the far atoms' potentials.", "lab_check_and_known_error": "This kind missed its lab check for levels, sites and ionisation energies, and passed it for the type of doping. The levels were measured by tunnelling in Mo and W dichalcogenides on substrates, while these sheets are free, and are themselves uncertain by 0.1 to 0.35 eV. With spin–orbit shifts added, HSE06's one-electron levels missed 21 measured depths by 0.30 eV on average (14% of the gap, against a mark of 10%), mostly by being shallower, and ordered 87% of clearly different pairs rightly. Its charge transition levels missed 12 by 0.29 eV (15%), the screened hybrid's by 0.27 (14%), and both ordered only 55% rightly. HSE06 had the measured type of doping in 24 of 26 cases, and the site, shape or spin in 10 of 14, some of them measured on thicker crystals, and two hosts' ionisation energies missed by 3% on average. Before doubtful measurements were set aside those were 25 of 29, 10 of 15 and, for three hosts, 6%. No formation energy was checked against a measurement. In r²SCAN+rVV10, and mostly in Mo and W dichalcogenides, a cell about twice as large moved formation energies and levels by 0.02 eV on average (under 1% of the mean energy or gap), though a shallow carrier's can move by 0.2. In that functional VASP repeated 49 formation energies to 0.02 eV on average (0.7% of their mean size), and 99 levels to under 0.01 eV (0.3% of the gap). In 59 cases from across this kind, a search with three times the starts found an HSE06 state that was over 0.1 eV lower (4% of a typical gap) at 10 of 195 charges, by up to 0.85 eV, though at none in a Mo or W dichalcogenide.", "definitions": "A defect counts as named while its guests stay near their sites and no other atom leaves its own by most of a bond. Other defects of the same atoms, such as swaps, weren't searched in full. Charge transition levels are thermodynamic, between the lowest shapes and spins found at each charge, and include the weakly screened energy of charging a sheet in vacuum. Of the band gaps, only the screened hybrid's and G₀W₀'s have that energy too, so a level just beyond another method's edge (a negative depth) can be inside a free sheet's gap. The screened hybrid's depths can be a few tenths of an eV too large, as its gap is mostly wider than G₀W₀'s and lacks spin–orbit coupling. A substrate or a dielectric would narrow the gap, and make donors and acceptors shallower. A carrier spreads over the cell if its mean weight on the outer half of the atoms is over 60% of that on all. A charge that is only such a carrier isn't counted, and a method that doesn't hold a charge has no value for its levels. A defect that is positive at mid-gap acts as a donor, and one that is negative as an acceptor, while a neutral one may still be a deep trap. There two charges are given where a level lies within 0.1 eV, and a neutral defect's spread carrier counts as given up. The screening length is 2π times the in-plane polarisability. One-electron levels are Kohn–Sham eigenvalues above that method's valence band, aligned by the far atoms with no charge correction. They're among the ten bands on either side of the last filled one, less those that spread over the cell. Without spin or spin–orbit coupling each holds two electrons. HSE06's solid reservoirs have r²SCAN+rVV10's cells, which are scaled to its own minimum unless they hold layers, chains or molecules. In a limit that is rich in one of the host's elements, the monolayer sets the other's, and no further compound is considered. A method in which the monolayer is unstable against its elements has no such limits. Heights count from the bent sheet, and nearest atoms are in Å from the defect's middle, with z along the normal. Moments are Hirshfeld's. A small v is a vacancy.", "notes": ["O_i(+2) fits the model of its charge poorly, so its correction is less sure.", "In HSE06 the level to the charge -1 lies well inside the conduction band, and isn't listed.", "In the screened hybrid the charge +2 isn't listed as stable, since it's the lowest only at Fermi levels where the perfect sheet itself traps carriers, or within 0.05 eV of those.", "In the screened hybrid the charge +1 isn't listed as stable, since it's the lowest only at Fermi levels where the perfect sheet itself traps carriers, or within 0.05 eV of those."], "host_values": {"lattice_constants_Å": {"HSE06": [3.598], "r²SCAN+rVV10": [3.577], "rev-vdW-DF2": [3.61]}, "bonds_in_HSE06_Å": {"Ga–S": [2.33], "Ga–Ga": [2.46]}, "band_gap_eV": {"HSE06": 3.24, "screened hybrid": 4.29, "r²SCAN+rVV10": 2.81, "rev-vdW-DF2": 2.43, "r²SCAN+rVV10 with spin–orbit coupling": 2.8, "G₀W₀ from r²SCAN, on HSE06's structure": 4.25}, "valence_band_from_the_vacuum_eV": {"HSE06": -6.78, "screened hybrid": -7.34, "r²SCAN+rVV10": -6.49, "rev-vdW-DF2": -6.45, "r²SCAN+rVV10 with spin–orbit coupling": -6.49}, "static_screening_length_in_r²SCAN+rVV10_Å": 32.8, "carriers_trapped_by_the_perfect_sheet": {"about": "In the same cells and methods, the sheet with no defect was searched for a pair of holes or of electrons that traps itself, from joined atoms and broken bonds, and in HSE06 for a single carrier, from a few distortions. A positive depth means that they are lower trapped than in the band, and a negative one that the state is metastable. No barrier to trapping was calculated, and none of this was checked against a measurement.", "states": [{"carriers": "two electrons", "structure_in_HSE06": "Of the host's atoms, these have drawn together: Ga–Ga from 4.36 to 2.71 Å. Of the host's atoms, these have drawn apart: Ga–S from 2.33 to 3.26 Å and Ga–S from 2.33 to 3.27 Å.", "transition": "(0/-2)", "below_the_conduction_band_eV": {"HSE06": -0.64, "screened hybrid": -0.13, "r²SCAN+rVV10": -0.77}}, {"carriers": "a hole", "structure_in_HSE06": "No bond is made or broken. The largest moment is 0.12 μB, on Ga.", "transition": "(+1/0)", "above_the_valence_band_eV": {"HSE06": -0.27, "screened hybrid": 0.25}}, {"carriers": "two holes", "structure_in_HSE06": "Of the host's atoms, these have drawn apart: Ga–Ga from 2.46 to 4.32 Å.", "transition": "(+2/0)", "above_the_valence_band_eV": {"HSE06": -0.43, "screened hybrid": 0.01, "r²SCAN+rVV10": -0.83}}]}, "formation_energy_eV_per_formula_unit": {"HSE06": -1.55, "r²SCAN+rVV10": -1.46, "rev-vdW-DF2": -1.28}}, "formation_energy_when_neutral_eV": {"from O₂ gas": {"HSE06": -2.39, "r²SCAN+rVV10": -2.6, "rev-vdW-DF2": -2.4}}, "energy_released_as_the_free_neutral_atom_joins_the_sheet_eV": {"HSE06": 5.11, "r²SCAN+rVV10": 5.43, "rev-vdW-DF2": 5.49}, "charge_with_the_Fermi_level_at_mid_gap": {"HSE06": "0", "screened hybrid": "0", "r²SCAN+rVV10": "0", "rev-vdW-DF2": "0"}, "charges_stable_within_the_gap": {"HSE06": [0], "screened hybrid": [0, -2]}, "charge_transition_levels": [{"transition": "(+2/+1)", "caution": "Some of these results are doubtful; see the notes after them.", "from_the_vacuum_eV": {"HSE06": -7.13, "screened hybrid": -7.33}, "above_the_valence_band_eV": {"HSE06": -0.35, "screened hybrid": 0.01}, "below_the_conduction_band_eV": {"HSE06": 3.59, "screened hybrid": 4.28}, "notes_on_the_results": {"caution": ["The defect overlaps its images, so this value depends on the cell's size. In HSE06 and the screened hybrid the perfect sheet's own level for trapped holes is deeper than this one or within 0.2 eV of it, so in this step the defect holds them little better, if at all. At the charge +2 the carrier is lower when spread over the cell in r²SCAN+rVV10, where a higher state that holds it is counted."]}}, {"transition": "(+1/0)", "caution": "Some of these results are doubtful; see the notes after them.", "from_the_vacuum_eV": {"HSE06": -7.0, "screened hybrid": -7.04}, "above_the_valence_band_eV": {"HSE06": -0.22, "screened hybrid": 0.3}, "below_the_conduction_band_eV": {"HSE06": 3.46, "screened hybrid": 4.0}, "notes_on_the_results": {"caution": ["The defect overlaps its images, so this value depends on the cell's size. In HSE06 and the screened hybrid the perfect sheet's own level for trapped holes is deeper than this one or within 0.2 eV of it, so in this step the defect holds them little better, if at all."]}}, {"transition": "(0/-2)", "caution": "Some of these results are doubtful; see the notes after them.", "from_the_vacuum_eV": {"HSE06": -3.32, "screened hybrid": -3.39, "r²SCAN+rVV10": -3.42, "rev-vdW-DF2": -3.63, "r²SCAN+rVV10 with spin–orbit coupling": -3.42}, "above_the_valence_band_eV": {"HSE06": 3.45, "screened hybrid": 3.95, "r²SCAN+rVV10": 3.08, "rev-vdW-DF2": 2.82, "r²SCAN+rVV10 with spin–orbit coupling": 3.07}, "below_the_conduction_band_eV": {"HSE06": -0.22, "screened hybrid": 0.34, "r²SCAN+rVV10": -0.27, "rev-vdW-DF2": -0.39, "r²SCAN+rVV10 with spin–orbit coupling": -0.27}, "notes_on_the_results": {"caution": ["In the screened hybrid the two carriers come together (negative U), as no stable state was found at the charge -1."]}}], "agreement_of_the_methods": "HSE06, r²SCAN+rVV10 and rev-vdW-DF2 agree on the sign of the formation energy from the elements, and span 0.21 eV, or 8% of the largest. HSE06, screened hybrid, r²SCAN+rVV10 and rev-vdW-DF2 agree on its charge at mid-gap. From the vacuum, the 2 functionals' (+2/+1) levels span 0.20 eV, or 6% of HSE06's gap. From the vacuum, the 2 functionals' (+1/0) levels span 0.04 eV, or 1% of HSE06's gap. From the vacuum, the 4 functionals' (0/-2) levels span 0.31 eV, or 10% of HSE06's gap.", "states": [{"charge": 2, "method": "HSE06", "net_spin_μB": 0, "structure": "One O lies in the sheet's middle plane, bridging two atoms, with 2 Ga at 1.78 Å. Of the host's atoms, these have drawn apart: Ga–Ga from 2.46 to 3.44 Å and Ga–Ga from 2.46 to 4.28 Å.", "Bader_charges_e": ["O -1.35"], "one_electron_levels_in_the_gap_eV": {"HSE06": ["2.50: empty, 61% on Ga, 39% on S"], "r²SCAN+rVV10 with spin–orbit coupling": ["1.77 (×2): empty"]}, "charge_correction_eV": 2.99, "nearest_atoms": ["O 0.00 0.00 0.00", "Ga 0.13 0.44 1.72", "Ga 0.13 0.44 -1.72", "S -1.78 -0.59 -2.54", "S -1.78 -0.59 2.54", "Ga -1.58 -2.49 1.23", "Ga -1.58 -2.49 -1.23", "S 2.04 -0.59 2.50", "S 2.04 -0.59 -2.50", "Ga 1.99 -2.54 1.24", "Ga 1.99 -2.54 -1.24", "S 0.13 2.62 2.38", "S 0.13 2.62 -2.38"], "next_states_found": [{"higher_by_eV": {"HSE06": 1.75}, "net_spin_μB": 0, "structure": "One O lies 0.42 Å from the sheet's middle plane, with 1 S at 1.70 Å and 2 Ga at 1.96 and 2.01 Å. Of the host's atoms, these have drawn apart: Ga–Ga from 2.46 to 3.69 Å. The sheet bends by 0.2 Å across the cell."}]}, {"charge": 1, "method": "HSE06", "net_spin_μB": 1, "structure": "One O lies in the sheet's middle plane, bridging two atoms, with 2 Ga at 1.77 Å. Of the host's atoms, these have drawn apart: Ga–Ga from 2.46 to 3.47 Å.", "largest_moments_μB": ["Ga 0.13", "Ga 0.13", "S 0.09", "S 0.09", "S 0.09", "S 0.09", "S 0.09"], "Bader_charges_e": ["O -1.36"], "one_electron_levels_in_the_gap_eV": {"HSE06": ["0.51: down, empty, 60% on S, 40% on Ga"]}, "charge_correction_eV": 0.79, "nearest_atoms": ["O 0.00 0.00 0.00", "Ga 0.13 0.34 1.73", "Ga 0.13 0.34 -1.73", "S -1.77 -0.70 2.55", "S -1.77 -0.70 -2.55", "S 2.03 -0.70 -2.50", "S 2.03 -0.70 2.50", "Ga -1.62 -2.62 1.23", "Ga -1.62 -2.62 -1.23", "S 0.13 2.53 2.41", "S 0.13 2.53 -2.41", "Ga 1.97 -2.67 1.24", "Ga 1.97 -2.67 -1.24"]}, {"charge": 0, "method": "HSE06", "net_spin_μB": 0, "structure": "One O lies in the sheet's middle plane, bridging two atoms, with 2 Ga at 1.76 Å. Of the host's atoms, these have drawn apart: Ga–Ga from 2.46 to 3.48 Å.", "Bader_charges_e": ["O -1.36"], "one_electron_levels_in_the_gap_eV": {"HSE06": [], "r²SCAN+rVV10 with spin–orbit coupling": []}, "nearest_atoms": ["O 0.00 0.00 0.00", "Ga -0.01 0.29 1.74", "Ga -0.01 0.29 -1.74", "S 1.89 -0.75 2.52", "S 1.89 -0.75 -2.52", "S -1.91 -0.75 2.52", "S -1.91 -0.75 -2.51", "S -0.01 2.49 2.41", "S -0.01 2.49 -2.41", "Ga 1.80 -2.71 -1.23", "Ga 1.80 -2.71 1.24", "Ga -1.82 -2.71 -1.23", "Ga -1.82 -2.71 1.24"]}, {"charge": -2, "method": "HSE06", "net_spin_μB": 0, "structure": "One O lies 0.45 Å from the sheet's middle plane, in a hollow, with 3 Ga at 1.96 Å.", "Bader_charges_e": ["O -1.37"], "one_electron_levels_in_the_gap_eV": {"HSE06": ["0.08 (×2): filled, 63% on S, 36% on Ga", "0.49: filled, 56% on S, 38% on Ga, 6% on O", "0.59 (×2): filled, 45% on S, 40% on Ga, 15% on O"], "r²SCAN+rVV10 with spin–orbit coupling": ["0.08 (×4): filled", "0.50 (×2): filled", "0.67 (×4): filled"]}, "charge_correction_eV": 3.12, "nearest_atoms": ["O 0.00 0.00 -0.50", "Ga 1.58 -0.91 -1.24", "Ga -1.58 -0.91 -1.24", "Ga 0.00 1.82 -1.24", "Ga 0.00 2.12 1.18", "Ga 1.84 -1.07 1.19", "Ga -1.84 -1.07 1.19", "S 1.89 1.09 -2.48", "S -1.89 1.09 -2.48", "S 0.00 -2.19 -2.48", "S 1.80 1.03 2.28", "S -1.80 1.03 2.28", "S 0.00 -2.08 2.28"]}], "run_times": ["r²SCAN+rVV10 single point in our DFT code (48 atoms): 14 s on 4 vCPUs (AMD EPYC).", "r²SCAN+rVV10 rough relaxations of the search, up to eight in turn, in our DFT code, 16 runs (49 atoms): 56 to 889 s each on 4 vCPUs (AMD EPYC 9755).", "relaxations with a learned potential, and not DFT (49 atoms): 3 s on one shared H100.", "r²SCAN+rVV10 single point in our DFT code, 6 runs (144 to 145 atoms): 40 to 260 s each on 16 vCPUs (AMD EPYC, AMD EPYC 9755, Intel Xeon Platinum 8488C).", "r²SCAN+rVV10 relaxation in our DFT code, 11 runs (145 atoms): 196 to 1,129 s each on 16 vCPUs (AMD EPYC 9755).", "HSE06 single point in our DFT code (144 atoms): 17 s on one H200.", "HSE06 relaxation in our DFT code, 15 runs (145 atoms): 16 to 47 s each on one H100.", "HSE06 search for a lower electronic state in our DFT code, 5 runs (145 atoms): 45 to 64 s each on one H100.", "r²SCAN+rVV10 search for a lower electronic state in our DFT code, 4 runs (145 atoms): 341 to 595 s each on 16 vCPUs (AMD EPYC 9755).", "screened hybrid single point in our DFT code (144 atoms): 36 s on one H200.", "screened hybrid single point with a search for a lower electronic state in our DFT code, 5 runs (145 atoms): 57 to 137 s each on one H100.", "rev-vdW-DF2 single point in our DFT code (144 atoms): 67 s on 16 vCPUs (AMD EPYC).", "rev-vdW-DF2 relaxation with a search for a lower electronic state in our DFT code, 5 runs (145 atoms): 247 to 634 s each on 16 vCPUs (AMD EPYC 9755).", "r²SCAN+rVV10 spin–orbit single point in our DFT code (144 atoms): 14 s on one H200.", "r²SCAN+rVV10 spin–orbit single point with a search for a lower electronic state in our DFT code, 4 runs (145 atoms): 15 to 40 s each on one H100."]}